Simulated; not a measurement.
{"formula": "SrPdGa", "space_group": "P-6m2", "property": "orbital make-up of the electronic states", "method": {"name": "r²SCAN, with Löwdin's projections of the states", "program": "our DFT code", "known_error": "In our tests on 61 crystals, our DFT code and VASP agreed within 0.05 eV on a centre and 1 point on a share nine times in ten, but another choice of orbitals often changes a share by 10 to 60% of itself, and typically moves a centre by 0.1 eV, or by 0.3 for an early metal's d and 0.7 for a metal's p."}, "notes": ["Our DFT code projects the states on free atoms' orbitals, made orthogonal by Löwdin's method, and our own script averages over energy, so counts and shares are approximate.", "A shell's centre is the mean energy of the middle 80% of its filled states, over all its element's atoms, and its marks are the means around their 10% and 90% points. Its count includes its share of the bonds, so a formally empty shell has one too.", "Energies are from the Fermi level, and states are counted down to −12 eV, or −17 for Ga 4s and Ga 4p. A shell may have gaps between its marks, so its centre is a mean and needn't be a level. Weight in a distant band can pull a mark far out, and the centre too.", "Densities of states are of both spins, and are converged to about 5%, except beside narrow peaks and in dips. Those at the Fermi level are averaged over about 0.1 eV, so beside a steep edge they take in its tail.", "The rest of the states lies in shells that aren't named, such as most elements' outer s, or in no orbital, as between the atoms. Most metals' empty p shells aren't projected on, so their neighbours' counts and shares take in part of that weight.", "The empty d shell of Sr is projected on for the shares, and not for the counts.", "The d shell of Sr is wide enough to take in part of the neighbours' states, so its weight at the Fermi level can be too high."], "structure": {"cell": {"a": 4.345, "c": 4.515}, "sites": [["Sr", "1a", 0, 0, 0], ["Pd", "1d", "1/3", "2/3", 0.5], ["Ga", "1f", "2/3", "1/3", 0.5]], "relaxed_in": "r²SCAN", "starting_structure": "a calculated one from the Alexandria database"}, "values": {"filled_shells": {"Pd 4d": {"electrons_per_atom": 9.4, "centre_eV": -3.15, "lower_mark_eV": -4.0, "upper_mark_eV": -2.3}, "Ga 4s": {"electrons_per_atom": 1.5, "centre_eV": -6.3, "lower_mark_eV": -7.4, "upper_mark_eV": -1.7}, "Ga 4p": {"electrons_per_atom": 2.4, "centre_eV": -2.1, "lower_mark_eV": -3.9, "upper_mark_eV": -0.2}}, "states_at_the_fermi_level_per_eV_per_atom": 0.7, "mean_states_per_eV_per_atom_in_ranges_from_the_fermi_level": {"−1.5 to 0 eV": 0.42, "−0.3 to 0 eV": 0.56, "0 to 0.3 eV": 0.69, "0 to 1.5 eV": 0.64}, "shares_at_the_fermi_level_percent": {"Ga 4p": 52, "Sr 4d": 23, "Pd 4d": 14, "Ga 4s": 3, "the rest": 8}, "states_at_the_fermi_level_per_eV_per_atom_of_its_element": {"Sr 4d": 0.49, "Pd 4d": 0.28, "Ga 4s": 0.062, "Ga 4p": 1.09}}, "ground_state": {"method": "r²SCAN", "program": "our DFT code", "energy_above_hull_meV_per_atom": 39, "magnetic_order": "none"}, "notes_on_the_results": {"notes": ["Within 1.5 eV of the Fermi level the density of states, per eV and atom and averaged over about 0.1 eV, is highest (0.73) at +0.95 eV. Within 1.5 eV of the Fermi level it is lowest (0.30) at the lower end of that range.", "The remaining notes are on the crystal's structure and ground state.", "The crystal lies 39 meV per atom above another structure of this formula, one built by analogy with a form of LaNiGa, in space group P2_1/c."]}, "run_times": {"this_property": ["Our DFT code, r²SCAN single point with density of states, 2 runs (3 atoms, 800 k-points, 4,860-point k-mesh for the density of states): 47 to 50 s each on 4 vCPUs (Intel Xeon).", "Of these, the runs added for the analysis of the shells (methods run: r²SCAN) used 3.3 vCPU-minutes.", "Of these, the runs added for the analysis of the Fermi level (methods run: r²SCAN) used 3.1 vCPU-minutes.", "A calculation may also rest on runs that weren't added for it."]}}